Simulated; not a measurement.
{"property": "binding of a point defect to a dislocation", "host": "SiC", "host_structure": "4H", "dislocation": "basal 90° Shockley partial", "burgers_vector": "1/3⟨1-100⟩, 1.78 Å long", "line": "⟨11-20⟩", "glide_plane": "(0001)", "core": "Si core", "form": "glide set, with the double-period reconstruction", "defect": "In in place of Si", "series": ["Substitutes for Si, and its vacancy, at the basal 90° Shockley partial (Si core; double period) in 4H-SiC, by defect", "In in place of Si at the dislocations of 4H-SiC, by dislocation"], "definition": "The defect's energy in the perfect crystal less that at its best place found at the core, each over the same cell without it, so that a positive value means attraction. The defect is defined by the atoms added and removed, and may take any shape. The main value has the Fermi level at the middle of each method's own gap, and on each side the charge that HSE06 makes stable there, among those found. The cores' own bands keep their filling.", "cell": "A periodic cell of 896 atoms, 12.3 Å long along the line, has two straight dislocations of opposite sign, joined by a ribbon of single Shockley stacking fault. Each lies 19 Å from the nearest other, and the cell was strained to cancel its mean stress, except along the line. The two cores are chemically unlike. One dislocation takes the defect.", "method": "Plane-wave PAW DFT in our DFT code, at 0 K, with no vibrations or spin–orbit coupling. Every run has a cutoff of 330 eV (the middle of its fade, and below the program's default for many elements) and Gaussian smearing of 0.01 eV. r²SCAN relaxed the structures, at its own lattice. The values in HSE06 and a dielectric-dependent r²SCAN hybrid (15.1% exact exchange, which is 1/ε∞ in r²SCAN) are single points on those. Each supercell's energy follows our DFT code's search for lower electronic states, magnetic ones included. The reference is a perfect supercell of 896 atoms with the same length along the line. Forces are under 0.02 eV/Å, at the k-point (¼, ¼, ¼). Charged cells have Kumagai and Oba's correction, with r²SCAN's static permittivity (a mean of 10.0), and the two cells are aligned by the potential at the atoms farthest from the cores. A charge counts only where our own test finds its carriers bound to the defect, and not spread through the cell or along a core. A carrier that only a hybrid's own relaxation would trap is missed.", "search": "At the core the learned potential PET-MAD made 64 relaxations, from unlike sites and from random leaps. At each charge of the main search another learned potential relaxed 44 starts. DFT relaxed 24 structures: the lowest of those and some sites picked for their strain or bonding, and at other charges its own lowest and some with a bond opened. The perfect crystal was searched likewise, with 12 in DFT.", "known_errors": "This kind of calculation missed its small check against measurements. In Si, r²SCAN binds neutral O 44% and neutral B 90% more strongly than measured, and neutral Au 53% more weakly, though measurements average over sites. A weaker check of sites, mostly against images of nitride alloys, passed with 9 of 10: in eight cases in GaN, AlN and diamond (four from one experiment) r²SCAN puts the solute on the observed side of the core, as its size alone would, and in GaN it picks the dislocation that gathers more Al, but not the one that gathers more Mg. Binding energies in other hosts, and the charge levels, are unchecked. In 15 repeats, a cell with 1.8 times the atoms changed r²SCAN's binding by 0.025 eV (3%) on average, and by up to 0.08 eV (20%) for a charged dopant in GaAs. In 5, a longer line changed it by 0.016 eV (1%) on average. In 29 random cases, two searches from different seeds, one twice as wide and neither with exchanges of atoms, gave main values within 0.05 eV in 25. For a vacancy and an interstitial in SiC they differed by 0.6 and 0.7 eV (19 and 66%). In 6 cases the energy at some charge differed by over 0.1 eV, so the other charges and the levels are less sure. On 67 bindings in 14 semiconductors, r²SCAN in VASP differed by 0.024 eV (2%) on average, and at most by 0.18 eV (43%), for Cu in InP. That leaves out five in which VASP ended in another spin state, and those in which it gave no value. In 58 tests of r²SCAN, PBEsol and RPBE on small cells, these settings gave forces within 0.5% of those at 600 eV with the default cores.", "charge": {"at_the_core": -1, "in_the_perfect_crystal": -1}, "binding_energy_eV": {"r²SCAN": 1.22, "HSE06": 1.21, "dielectric-dependent r²SCAN hybrid": 1.25}, "agreement": "All find attraction. They span 0.04 eV, or 3% of their mean size.", "by_charge": {"+3": {"r²SCAN at the core": "3 C at 2.08–2.10 Å, 0.0 μB, but not stable while the clean core is neutral, so the core itself may hold these carriers", "r²SCAN in the perfect crystal": "leaves holes in a band"}, "+2": {"r²SCAN at the core": "3 C at 2.07–2.11 Å, 1.0 μB, but not stable while the clean core is neutral, so the core itself may hold these carriers", "r²SCAN in the perfect crystal": "leaves holes in a band"}, "+1": {"r²SCAN at the core": "3 C at 2.09 Å, 0.0 μB", "r²SCAN in the perfect crystal": "leaves holes in a band"}, "0": {"r²SCAN at the core": "4 C at 2.17–2.18 Å, 1.0 μB", "r²SCAN in the perfect crystal": "4 C at 2.11–2.16 Å, 1.0 μB", "binding_eV": {"r²SCAN": 1.64, "HSE06": 1.74}}, "−1": {"r²SCAN at the core": "4 C at 2.16–2.19 Å, 0.0 μB", "r²SCAN in the perfect crystal": "4 C at 2.12–2.13 Å, 0.0 μB", "binding_eV": {"r²SCAN": 1.22, "HSE06": 1.21}}}, "charge_levels": {"about": "Transitions between the charges that count, in eV above the perfect crystal's valence edge, so with no shallow, hydrogen-like ones. HSE06 has only the charges that r²SCAN makes stable, or nearly so, in or near its gap, at the core or in the crystal. The core's are given only within the window in which the clean core stays neutral, as judged by the clean array's bands and by opening a bond to trap two carriers.", "r²SCAN": {"crystal's_gap": 2.61, "in_the_perfect_crystal": {"0/−1": 0.22}, "window": [0.48, 2.4], "at_the_core": {"+1/−1": 0.71}, "binding_eV_with_the_Fermi_level_at_the_window's_ends": [1.68, 1.22]}, "HSE06": {"crystal's_gap": 3.14, "in_the_perfect_crystal": {"0/−1": 0.37}, "window": [0.6, 2.91], "at_the_core": {"+1/−1": 1.06}, "binding_eV_with_the_Fermi_level_at_the_window's_ends": [2.14, 1.21]}}, "by_place": {"about": "r²SCAN's binding at each unlike place that it relaxed, with the charge −1 there and in the perfect crystal. The crystal has hexagonal and cubic sites, and the reference is the lower, so a place of the other sort includes their difference.", "columns": ["x from the core's middle (Å)", "y", "the clean site's volume (% over the crystal's)", "nearest atoms", "binding (eV)"], "rows": [[0.1, -2.0, 8.1, "4 C at 2.16–2.19 Å", 1.22], [0.0, -2.0, 6.8, "4 C at 2.16–2.21 Å", 0.98], [-2.7, -2.0, 3.4, "4 C at 2.15–2.20 Å", 0.81], [-0.2, 0.5, 11.0, "3 C + 1 Si at 2.12–2.49 Å", 0.2], [0.3, 0.6, 11.1, "3 C + 1 Si at 2.10–2.49 Å", 0.09], [5.4, 10.5, 0.2, "4 C at 2.12 Å", -0.17, "between the dislocations"], [-2.1, 0.5, 14.5, "4 C at 2.14–2.53 Å", -0.53], [1.8, 3.1, -5.3, "4 C at 2.09–2.13 Å", -0.73]]}, "structures_in_r²SCAN": {"about": "Of the main states. Atoms are given in Å from the guest, with z along the line, and at the core y normal to (0001). The crystal's nearest neighbours are 1.89 Å apart. A Löwdin charge depends on its basis, and suits only a comparison of the two places.", "clean_core": {"period_ang": 6.16, "in_6.16_ang_of_line": {"rings_of_3_4_5_or_7_atoms": {"5": 4, "7": 8}, "atoms_without_their_four_usual_neighbours": {"Si bonded to 3 C and 1 Si": 4}}, "shortest_and_longest_bonds_ang": {"Si–C": [1.83, 2.04], "Si–Si": [2.33, 2.33]}, "least_and_greatest_bond_angle_deg": [94, 134]}, "at_the_core": {"ang_from_the_core's_middle": 2.0, "side": "away from the extra half-plane (stretched)", "clean_site's_Voronoi_volume_percent_over_the_crystal's": 8.1, "clean_site's_neighbours": {"C": 4}, "electron's_potential_energy_at_the_clean_site_over_the_far_atoms'_eV": -0.38, "nearest_atoms": "4 C at 2.16–2.19 Å", "ang_off_its_site": 0.05, "host_atoms_that_moved_over_0.3_bonds": 0, "Lowdin_charge_e": 0.69, "moment_added_to_the_cell_muB": 0.0, "charge_correction_eV": 0.07, "atoms": ["In 0.00 0.00 0.00", "C 0.62 2.07 0.15", "C -1.22 -0.68 1.66", "C 2.07 -0.71 -0.07", "C -1.23 -0.69 -1.68", "Si -0.42 2.67 -1.21", "Si -0.28 0.02 -3.09", "Si -0.28 0.02 3.09", "Si 1.80 -2.55 -0.06", "Si -1.04 -2.54 1.51", "C -0.07 -3.15 -0.05", "Si -1.04 -2.55 -1.59", "Si 2.84 -0.02 1.47", "Si 2.81 -0.02 -1.62", "Si 0.28 2.70 1.86", "Si -2.98 -0.06 1.49"]}, "in_the_perfect_crystal": {"nearest_atoms": "4 C at 2.12–2.13 Å", "ang_off_its_site": 0.01, "host_atoms_that_moved_over_0.3_bonds": 0, "Lowdin_charge_e": 0.66, "moment_added_to_the_cell_muB": 0.0, "charge_correction_eV": 0.07, "atoms": ["In 0.00 0.00 0.00", "C -1.01 -0.72 1.73", "C -1.01 -0.72 -1.73", "C 2.00 -0.72 0.00", "C 0.00 2.13 0.00", "Si -0.03 -0.02 -3.10", "Si -0.03 -0.02 3.10", "Si 2.71 -0.02 -1.54", "Si 2.71 -0.02 1.54", "Si 1.78 2.56 0.00", "Si -2.69 -0.02 -1.57", "Si -2.69 -0.02 1.57", "Si -0.89 2.56 1.54", "Si -0.89 2.56 -1.54", "Si 1.81 -2.54 0.00", "Si -0.91 -2.54 -1.57", "Si -0.91 -2.54 1.57"]}}, "run_times": ["r²SCAN relaxation of the host alone in the dipole's cell, with a search for lower electronic states, in our DFT code (896 atoms): 516 s on 32 vCPUs (AMD EPYC).", "a search of a defect's sites and shapes, with the learned potential PET-MAD, 2 runs (896 atoms): 136 to 262 s each on 16 vCPUs (AMD EPYC).", "r²SCAN relaxation of the defect in the dipole's cell, with a search for lower electronic states, in our DFT code, 23 runs (896 atoms): 32 to 116 s each on one H100.", "relaxations with a learned potential, and not DFT, 10 runs (896 atoms): 6 to 13 s each on one shared H100.", "r²SCAN relaxation of the defect in the dipole's cell, with a search for lower electronic states, in our DFT code (896 atoms): 11,604 s on 32 vCPUs (Intel Xeon).", "r²SCAN relaxation of the host after the guest has left, in the dipole's cell, with a search for lower electronic states, in our DFT code (896 atoms): 38 s on one H100.", "HSE06 single point of the defect in the dipole's cell, with a search for lower electronic states, in our DFT code, 5 runs (896 atoms): 62 to 73 s each on one H100.", "HSE06 single point of the host alone in the dipole's cell, with a search for lower electronic states, in our DFT code (896 atoms): 58 s on one H200.", "r²SCAN relaxation of carriers that the clean core traps, in the dipole's cell, with a search for lower electronic states, in our DFT code, 2 runs (896 atoms): 600 to 648 s each on 32 vCPUs (AMD EPYC).", "HSE06 single point of carriers that the clean core traps, in the dipole's cell, with a search for lower electronic states, in our DFT code (896 atoms): 62 s on one H200.", "dielectric-dependent r²SCAN hybrid single point of the defect in the dipole's cell, with a search for lower electronic states, in our DFT code (896 atoms): 92 s on one H100.", "dielectric-dependent r²SCAN hybrid single point of the host alone in the dipole's cell, with a search for lower electronic states, in our DFT code (896 atoms): 86 s on one H100.", "r²SCAN relaxation of the host alone in the perfect supercell, with a search for lower electronic states, in our DFT code (896 atoms): 455 s on 32 vCPUs (AMD EPYC).", "r²SCAN relaxation of the defect in the perfect supercell, with a search for lower electronic states, in our DFT code, 11 runs (896 atoms): 35 to 163 s each on one H100.", "r²SCAN relaxation of the defect in the perfect supercell, with a search for lower electronic states, in our DFT code (896 atoms): 3,800 s on 32 vCPUs (AMD EPYC 9755).", "HSE06 single point of the defect in the perfect supercell, with a search for lower electronic states, in our DFT code, 2 runs (896 atoms): 63 to 84 s each on one H100.", "HSE06 single point of the host alone in the perfect supercell, with a search for lower electronic states, in our DFT code (896 atoms): 61 s on one H200.", "dielectric-dependent r²SCAN hybrid single point of the defect in the perfect supercell, with a search for lower electronic states, in our DFT code (896 atoms): 88 s on one H100.", "dielectric-dependent r²SCAN hybrid single point of the host alone in the perfect supercell, with a search for lower electronic states, in our DFT code (896 atoms): 88 s on one H100."]}